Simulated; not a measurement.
{"formula": "Na5CeO4", "space_group": "C2/m", "property": "plasma frequency and Fermi velocity", "method": {"name": "r²SCAN+U (U = 1 eV on Ce)", "program": "The DFT code and BoltzTraP2 26.3.1", "known_error": "In our tests on 28 metals, its plasma frequencies missed the measured ones by 13% in the median and were mostly too high, most of all in the magnets Fe and FeSn, at 1.7 and 2.6 times the measured."}, "notes": ["BoltzTraP2 interpolated the bands from 1006 irreducible k-points. The sums over the Fermi surface are at 300 K, without spin–orbit coupling. The plasma frequency is Drude's, unscreened. All electrons are taken to have one mean free path λ, which isn't calculated. Correlations that make electrons heavier are left out.", "Where Ce's 4f states lie at the Fermi level, their correlation can make the real velocity and plasma frequency far lower."], "caution": "Some of these results are doubtful; see the notes after them.", "values": {"plasma_frequency_eV": 1.55, "rms_fermi_velocity_1e5_m_per_s": 4.44, "resistivity_times_mean_free_path_1e-16_ohm_m2": 91.3, "lowest_plasma_frequency_eV": 0.25, "highest_plasma_frequency_eV": 2.61, "resistivity_times_mean_free_path_along_best_axis_1e-16_ohm_m2": 32.1, "resistivity_times_mean_free_path_along_worst_axis_1e-16_ohm_m2": null}, "structure": {"cell": {"a": 14.406, "b": 3.517, "c": 6.827, "beta": 99.67}, "sites": [["Na", "2a", 0, 0, 0], ["Na", "4i", 0.3222, 0, 0.6344], ["Na", "4i", 0.3404, 0, 0.2055], ["Ce", "2c", 0, 0, 0.5], ["O", "4i", 0.1534, 0, 0.5741], ["O", "4i", 0.4941, 0, 0.7265]], "relaxed_in": "r²SCAN+U (U = 1 eV on Ce)", "starting_structure": "a calculated one from the Alexandria database"}, "ground_state": {"method": "r²SCAN+U", "program": "dft", "energy_above_hull_meV_per_atom": 28, "magnetic_order": "none"}, "notes_on_the_results": {"notes": ["The plasma frequency is 2.61 eV along b, 0.56 at 3° from c and 0.25 at 3° from the normal to the bc plane, with a root mean square of 1.55. On their own k-mesh, these sums have 0.079 states per eV and atom at the Fermi level.", "The resistivity times λ is 32.1 × 10⁻¹⁶ Ω m² along b, 680 at 3° from c and 3500 at 3° from the normal to the bc plane, with a harmonic mean of 91.3. A product of over 999 isn't given as a value, since it is only rough, and the k-mesh's noise can make it far too low.", "Its free electrons move almost only along one direction. Such a metal often opens a gap by a Peierls distortion, which needs a larger cell or less symmetry than the relaxation allows.", "The remaining notes are on the crystal's structure and ground state.", "The crystal comes out as a metal with its U, which suits insulators: a U favours moments, and an order of charges or orbitals that would open a gap can be missed."]}, "run_times": {"this_property": ["r²SCAN+U single point with band energies, 5 runs (10 atoms, 600 k-points): from 24 s (bands at 138 k-points) to 52 s (bands at 1,006 k-points) on 16 vCPUs (Intel Xeon), summing to 2.6 min.", "BoltzTraP2, band interpolation and Boltzmann transport, 3 runs (10 atoms, 1 band): from 2 s (138 irreducible k-points) to 4 s (1,006 irreducible k-points) on 4 vCPUs (Intel Xeon), summing to 8 s.", "Together these used 42 vCPU-minutes."]}}